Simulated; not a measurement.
{"formula": "Rb2KAlP2", "space_group": "Ibam", "property": "effective masses", "method": {"name": "r²SCAN+rVV10 without spin–orbit coupling or phonons, as the bare bands' conductivity masses, averaged over each edge's carriers at 300 K", "program": "The DFT code and BoltzTraP2 26.3.1", "known_error": "In our tests against HSE06 with spin–orbit coupling, r²SCAN's mean masses were 8% off for the electrons of 12 semiconductors and 13% off for the holes of nine, which were mostly too light."}, "notes": ["A carrier's mass is the harmonic mean over directions.", "The distance to the next band is the least at one k-point, among the states within 0.1 eV of the edge.", "The remaining notes are on the crystal's structure and ground state.", "The gap in r²SCAN+rVV10 is typically 20 to 30% too narrow, by our tests."], "values": {"electron_mass_mₑ": 0.25, "electron_masses_by_direction_mₑ": {"along a": 0.21, "along b": 0.26, "along c": 0.31}, "electron_density_of_states_mass_mₑ": 0.25, "effective_density_of_conduction_states_at_300_K_per_cm3": 3.1e+18, "conduction_bottom_at": "Γ", "distance_to_the_next_conduction_band_eV": 0.87, "hole_mass_mₑ": 1.2, "hole_masses_by_direction_mₑ": {"along c": 0.69, "along a": 0.98, "along b": 12}, "hole_density_of_states_mass_mₑ": 1.9, "effective_density_of_valence_states_at_300_K_per_cm3": 6.6e+19, "valence_top_at": "Γ", "distance_to_the_next_valence_band_eV": 0.34}, "structure": {"cell": {"a": 7.476, "b": 14.751, "c": 6.467}, "sites": [["Rb", "8j", 0.2312, 0.3214, 0], ["K", "4a", 0, 0, 0.25], ["Al", "4b", 0.5, 0, 0.25], ["P", "8j", 0.1759, 0.5869, 0]], "relaxed_in": "r²SCAN+rVV10", "starting_structure": "a calculated one, made by putting other elements into a structure from the Materials Project or the Crystallography Open Database and relaxing it with the learned potential PET-OMat"}, "ground_state": {"method": "r²SCAN+rVV10", "program": "dft", "energy_above_hull_meV_per_atom": 0, "magnetic_order": "none"}, "run_times": {"this_property": ["r²SCAN+rVV10 single point with band energies, 6 runs (12 atoms, 32 k-points): from 6 s (bands at 32 k-points) to 30 s (bands at 92 k-points) on 16 vCPUs, summing to 83 s.", "BoltzTraP2, band interpolation and Boltzmann transport (12 atoms, 4 bands, 491 irreducible k-points): 8 s on 4 vCPUs (AMD EPYC).", "Together these used 23 vCPU-minutes."]}}